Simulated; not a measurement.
{"formula": "Tl3Sc2PaTe6", "space_group": "C2/m", "property": "relaxed structure and formation energy", "method": {"name": "r²SCAN+rVV10", "program": "dft", "known_error": "On compounds of Pa to Cm in our tests, with or without rVV10, it missed over 50 measured formation enthalpies by 0.07 to 0.08 eV per atom and 147 volumes by 2.2% on average. Its competing phases and elements may have used any of our builds. Put on one zero, their energies agreed within 0.13 meV per atom in nine of ten, but about one magnetic run in fifty ended in another state."}, "notes": ["A learned potential took the relaxation's first steps, and DFT finished it. No distortion of lower symmetry was looked for, except any that an order of spins or orbitals brings, so the crystal may be unstable against one.", "The values with spin–orbit coupling rest on a further run, with no atom moved and the spins started along c. All the others leave it out. With Pa to Cm we haven't tested the coupling's effect on the formation energy against measurement, and it can differ much between functionals and between programs.", "The hull is built from a list of measured and predicted phases of these elements, in the same method. Most of those were relaxed by a learned potential and then loosely by DFT, which in a few left the potential's cell as it was.", "In our tests the cohesive energies of 22 transition metals missed by 0.4 eV per atom on average, and a compound carries its elements' errors in proportion.", "In our tests the cohesive energies of Th to Cm missed by up to 1 eV per atom.", "Without spin–orbit coupling, which lowers free atoms of Tl, Pb, Bi and Po, the cohesive energy is too high.", "The states at the Fermi level are averaged over about 0.1 eV.", "A label such as Tl1 counts that element's sites, in the structure's order.", "Our list of phases has no other structure of this formula, so none was compared.", "Few compounds of Pa have been made, so a missing competing phase is likelier than usual.", "A partly filled 5f shell has several states in r²SCAN, and a calculation can end in one that is up to 0.1 eV per atom above the lowest, with another gap and another ranking of the magnetic orders. In our tests, r²SCAN's volumes for metals with moments on uranium, plutonium or americium ran from 6% too small to 15% too large.", "Protactinium has no stable isotope, so this crystal is radioactive.", "DFT can miss strong correlation in the 5f bands of protactinium, so the real states at the Fermi level may be quite different.", "r²SCAN+rVV10 can give a metal moments that are too large, or that the real one lacks, and can choose the wrong order."], "caution": "Some of these results are doubtful; see the notes after them.", "values": {"formation_energy_eV_per_atom": -0.948, "energy_above_hull_meV_per_atom": 34, "cohesive_energy_eV_per_atom": 4.06, "band_gap_eV": 0.0, "states_at_fermi_level_per_eV_per_atom": 0.32, "unenhanced_sommerfeld_coefficient_mJ_per_K2_per_mol_of_atoms": 0.76, "density_g_per_cm3": 7.24, "volume_Å3_per_atom": 32.47, "magnetic_order": "ferromagnetic", "kind_of_order_is_decided_in_this_method": false, "net_moment_μB_per_formula_unit": 2.0, "formation_energy_with_spin_orbit_eV_per_atom": -0.909, "band_gap_with_spin_orbit_eV": 0.0, "states_at_fermi_level_with_spin_orbit_per_eV_per_atom": 0.41, "dimensions_of_bonding": 3, "is_polar": false, "nearest_neighbours_Å": {"Sc–Te": 2.96, "Pa–Te": 3.09, "Tl–Te": 3.36}, "neighbours": {"Tl1": "6 Te (2 at 3.36 and 4 at 3.45 Å) [TlTe₆ octahedron, angles 76 to 104°]", "Tl2": "6 Te (2 at 3.39, 2 at 3.44 and 2 at 3.45 Å) [TlTe₆ octahedron, angles 76 to 107°]", "Sc": "6 Te (2 at 2.96, 2 at 2.97 and 2 at 2.98 Å) [ScTe₆ octahedron, angles 86 to 94°]", "Pa": "6 Te (2 at 3.09 and 4 at 3.11 Å) [PaTe₆ octahedron]", "Te1": "2 Sc at 2.97 Å, 1 Pa at 3.09 Å and 3 Tl (1 at 3.36 and 2 at 3.44 Å)", "Te2": "2 Sc at 2.96 and 2.98 Å, 1 Pa at 3.11 Å and 3 Tl (1 at 3.39 and 2 at 3.45 Å)"}, "lowest_mixture_of_other_formulas": [{"formula": "TlScTe2", "space_group": "R-3m", "share_of_atoms": 0.667, "formation_energy_eV_per_atom": -1.079, "structure_is_from": "the Materials Project"}, {"formula": "Pa7Te12", "space_group": "P-6", "share_of_atoms": 0.144, "formation_energy_eV_per_atom": -1.039, "structure_is_by_analogy": true}, {"formula": "Tl2Pa2Te5", "space_group": "Cmce", "share_of_atoms": 0.136, "formation_energy_eV_per_atom": -0.834, "structure_is_from": "OQMD"}, {"formula": "Tl", "share_of_atoms": 0.053}], "energy_above_that_mixture_meV_per_atom": 34}, "structure": {"cell": {"a": 7.451, "b": 12.827, "c": 8.512, "beta": 106.69}, "sites": [["Tl", "2a", 0, 0, 0], ["Tl", "4g", 0, 0.3403, 0], ["Sc", "4h", 0, 0.1689, 0.5], ["Pa", "2d", 0, 0.5, 0.5], ["Te", "4i", 0.2199, 0, 0.706], ["Te", "8j", 0.2451, 0.326, 0.7126]], "relaxed_in": "r²SCAN+rVV10", "before_relaxation": {"source": "a calculated one from the Alexandria database", "space_group": "C2/m", "cell": {"a": 7.43, "b": 12.859, "c": 8.656, "beta": 106.65}, "sites": [["Tl", "2a", 0, 0, 0], ["Tl", "4g", 0, 0.3374, 0], ["Sc", "4h", 0, 0.1673, 0.5], ["Pa", "2d", 0, 0.5, 0.5], ["Te", "4i", 0.2246, 0, 0.7064], ["Te", "8j", 0.2417, 0.3282, 0.709]]}}, "notes_on_the_results": {"notes": ["Another state ties with parallel spins, which are shown by convention.", "Through its 6 Te, each Tl shares edges with 6 Tl, 4 Sc and 2 Pa, and corners with 4 Sc and 2 Pa. Through its 6 Te, Sc shares edges with 6 Tl, 3 Sc and 3 Pa, and corners with 6 Tl. Through its 6 Te, Pa shares edges with 6 Tl and 6 Sc, and corners with 6 Tl.", "The formation energy is relative to hcp Tl, hcp Sc (ferromagnetic in r²SCAN+rVV10, unlike the real metal; the moments lower that metal by about 40 meV per Sc atom), tetragonal Pa and trigonal Te.", "The moments on protactinium are the spins alone, without the orbital moment, which opposes the spin and is usually as large or larger. The real moments on protactinium, and their order, may be quite different, and in many such metals they vanish.", "The magnetic order is undecided, since the lowest states are too close to rank with confidence."]}, "run_times": {"relaxation_and_ground_state": ["The learned potential PET-MAD, first guess at the structure, which DFT may not use (12 atoms): 18 s on 4 vCPUs (AMD EPYC).", "r²SCAN+rVV10 single point (12 atoms, 3×3×3 k-mesh, spin-polarised): 72 s on 4 vCPUs (Intel Xeon).", "r²SCAN+rVV10 single point, 11 runs (light settings): from 8 s (12 atoms, 108 k-points) to 2.4 min (24 atoms, 72 k-points, spin-polarised) on 16 vCPUs (Intel Xeon), summing to 10 min.", "r²SCAN+rVV10 relaxation, 4 runs (spin-polarised): from 58 s (12 atoms, 240 k-points, 2 steps) to 2.5 min (24 atoms, 147 k-points, 2 steps) on 16 vCPUs (Intel Xeon), summing to 6.0 min.", "r²SCAN+rVV10 single point with band energies, 2 runs (12 atoms, 294 k-points, spin-polarised): 73 s (bands at 43 k-points) and 97 s (bands at 196 k-points) on 16 vCPUs (Intel Xeon).", "r²SCAN+rVV10 single point with density of states (12 atoms, 48 k-points, 384-point k-mesh for the density of states, spin-polarised): 36 s on 16 vCPUs (Intel Xeon).", "r²SCAN+rVV10+SOC single point with density of states (12 atoms, 48 k-points, 384-point k-mesh for the density of states): 2.5 min on 16 vCPUs (Intel Xeon).", "Together these used 6.1 vCPU-hours."]}}